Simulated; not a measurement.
{"formula": "K2UO2Br4", "space_group": "C2/m", "property": "spin–orbit splittings at the band edges", "method": {"name": "r²SCAN with spin–orbit coupling", "program": "dft", "known_error": "In our tests on 11 semiconductors with no atom heavier than tellurium, r²SCAN's split-off energies were typically 5% under the measured ones (in Carrier and Wei, arXiv:cond-mat/0403409), while its gaps are usually too narrow, and its spin splittings have had only one test against measurement (Sakano et al., arXiv:1205.3005)."}, "notes": ["The bands, and so the gap, were made self-consistent with spin–orbit coupling, with no atom moved.", "The crystal has an inversion, which with time reversal keeps every level twofold, so no band's spins are split.", "Coordinates of k are in the reciprocal axes of the conventional cell.", "The remaining notes are on the crystal's structure and ground state.", "Where empty 5f levels set the gap, that in r²SCAN+rVV10 can be far narrower than a hybrid functional's, and we haven't tested it against measurement.", "With spin–orbit coupling a gap in r²SCAN+rVV10 is usually too narrow, so it needn't be nearer the real one than the gap without."], "structure": {"cell": {"a": 11.574, "b": 7.823, "c": 5.583, "beta": 93.24}, "sites": [["K", "4i", 0.3471, 0, 0.726], ["U", "2a", 0, 0, 0], ["O", "4i", 0.113, 0, 0.2264], ["Br", "8j", 0.1179, 0.2627, 0.7632]], "relaxed_in": "r²SCAN+rVV10", "starting_structure": "a calculated one, made by putting other elements into a structure from the Materials Project or the Crystallography Open Database and relaxing it with the learned potential PET-OMat"}, "values": {"r²SCAN_gap_without_the_coupling_eV": 2.19, "r²SCAN_gap_with_the_coupling_eV": 1.92, "valence_top_at": "near k = (1, 0.17, 0)", "conduction_bottom_at": "zone-boundary point k = (0.5, 0.5, 0)", "valence_spin_splitting_meV": 0, "valence_spin_splitting_coefficient_α_eV_Å": 0, "conduction_spin_splitting_meV": 0, "conduction_spin_splitting_coefficient_α_eV_Å": 0}, "ground_state": {"method": "r²SCAN+rVV10", "program": "dft", "energy_above_hull_meV_per_atom": 0, "magnetic_order": "none"}, "notes_on_the_results": {"notes": ["Without the coupling, neither edge is a threefold level that lies clear of the other bands, so no split-off energy is given."]}, "run_times": {"this_property": ["r²SCAN single point, 2 runs (9 atoms): 6 s (32 k-points) and 12 s (180 k-points) on 4 vCPUs (AMD EPYC).", "r²SCAN single point with band energies, 2 runs (9 atoms, 32 k-points): 10 s (bands at 30 k-points) and 13 s (bands at 85 k-points) on 4 vCPUs.", "r²SCAN+SOC single point with band energies (9 atoms, 32 k-points, with a search for the band edges over many further k-points): 8 s on 16 vCPUs (Intel Xeon).", "Together these used 4.9 vCPU-minutes."]}}